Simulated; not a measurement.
{"formula": "Cs2AgHgBr5", "space_group": "Cmc2_1", "property": "electric field gradients and quadrupole couplings", "method": {"name": "r²SCAN+rVV10", "program": "dft", "known_error": "These runs use's own PAW data, which differ from the ground state's."}, "notes": ["The gradients are for atoms at rest. Vzz is the tensor's principal value of largest size. A coupling is the size of eQVzz/h, for the isotope's tabulated quadrupole moment Q (Stone, IAEA, INDC(NDS)-0833, 2021). A site's number counts its element's sites in the structure's order.", "Spin–orbit coupling is left out, which can move the gradients at and beside Hg. In our tests it moved some heavy elements' by next to nothing, and Bi's in Bi₂Se₃ by over half.", "We haven't compared a gradient at Hg with measurement, so the known error doesn't cover it.", "The remaining notes are on the crystal's structure and ground state.", "r²SCAN+rVV10 puts Cu's and Ag's filled d levels too high, so such a compound's gap is typically 1 to 2 eV too narrow, and can close."], "caution": "Some of these results are doubtful; see the notes after them.", "structure": {"cell": {"a": 4.55, "b": 20.421, "c": 13.927}, "sites": [["Cs", "4a", 0, 0.1178, 0], ["Cs", "4a", 0, 0.1318, 0.392], ["Ag", "4a", 0, 0.4365, 0.2683], ["Hg", "4a", 0, 0.2098, 0.6802], ["Br", "4a", 0, 0.077, 0.6643], ["Br", "4a", 0, 0.2884, 0.0495], ["Br", "4a", 0, 0.3043, 0.3246], ["Br", "4a", 0, 0.3385, 0.6953], ["Br", "4a", 0, 0.496, 0.9261]], "relaxed_in": "r²SCAN+rVV10", "starting_structure": "a calculated one from the Alexandria database"}, "values": {"sites": {"Cs1": {"Vzz_1e21_V_per_m2": -6.43, "asymmetry": 0.36, "isotope": "133Cs", "quadrupole_coupling_size_MHz": 0.534, "highest_NQR_line_MHz": 0.113}, "Cs2": {"Vzz_1e21_V_per_m2": -3.07, "asymmetry": 0.8, "isotope": "133Cs", "quadrupole_coupling_size_MHz": 0.255, "highest_NQR_line_MHz": 0.051}, "Ag": {"Vzz_1e21_V_per_m2": 6.41, "asymmetry": 0.9}, "Hg": {"Vzz_1e21_V_per_m2": -20.7, "asymmetry": 0.55, "Vzz_axis": "towards a neighbouring Br", "isotope": "201Hg", "quadrupole_coupling_size_MHz": 193, "highest_NQR_line_MHz": 101}, "Br1": {"Vzz_1e21_V_per_m2": 17.6, "asymmetry": 0.77, "isotope": "79Br", "quadrupole_coupling_size_MHz": 131, "highest_NQR_line_MHz": 71.7}, "Br2": {"Vzz_1e21_V_per_m2": -16.7, "asymmetry": 0.89, "isotope": "79Br", "quadrupole_coupling_size_MHz": 124, "highest_NQR_line_MHz": 69.9}, "Br3": {"Vzz_1e21_V_per_m2": 6.56, "asymmetry": 0.16, "isotope": "79Br", "quadrupole_coupling_size_MHz": 49.0, "highest_NQR_line_MHz": 24.6}, "Br4": {"Vzz_1e21_V_per_m2": 32.4, "asymmetry": 0.09, "isotope": "79Br", "quadrupole_coupling_size_MHz": 242, "highest_NQR_line_MHz": 121}, "Br5": {"Vzz_1e21_V_per_m2": 17.6, "asymmetry": 0.17, "isotope": "79Br", "quadrupole_coupling_size_MHz": 131, "highest_NQR_line_MHz": 65.9}}}, "ground_state": {"method": "r²SCAN+rVV10", "program": "dft", "energy_above_hull_meV_per_atom": 33, "magnetic_order": "none"}, "notes_on_the_results": {"notes": ["Where the asymmetry is near 1, Vzz's sign and axis say little."]}, "run_times": {"this_property": ["r²SCAN+rVV10 single point with electric field gradients (18 atoms, 81 k-points): 1.9 min on 4 vCPUs (Intel Xeon)."]}}